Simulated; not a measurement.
{"formula": "Ni2Pd8Cu", "space_group": "C2/m", "property": "plasma frequency and Fermi velocity", "method": {"name": "r²SCAN", "program": "The DFT code and BoltzTraP2 26.3.1", "known_error": "In our tests on 28 metals, its plasma frequencies missed the measured ones by 13% in the median and were mostly too high, most of all in the magnets Fe and FeSn, at 1.7 and 2.6 times the measured."}, "notes": ["BoltzTraP2 interpolated the bands from 8854 irreducible k-points. The sums over the Fermi surface are at 300 K, without spin–orbit coupling. The plasma frequency is Drude's, unscreened. All electrons are taken to have one mean free path λ, which isn't calculated. Correlations that make electrons heavier are left out.", "These are the figures of the magnetic order that is given, and can change much with that order.", "The remaining notes are on the crystal's structure and ground state.", "r²SCAN can give a metal moments that are too large, or that the real one lacks, and can choose the wrong order."], "values": {"plasma_frequency_eV": 4.44, "rms_fermi_velocity_1e5_m_per_s": 3.9, "resistivity_times_mean_free_path_1e-16_ohm_m2": 13.0, "lowest_plasma_frequency_eV": 4.29, "highest_plasma_frequency_eV": 4.71, "resistivity_times_mean_free_path_along_best_axis_1e-16_ohm_m2": 12.2, "resistivity_times_mean_free_path_along_worst_axis_1e-16_ohm_m2": 14.4, "spin_polarisation_of_current_percent": 45}, "structure": {"cell": {"a": 13.719, "b": 3.865, "c": 6.075, "beta": 106.4}, "sites": [["Ni", "4i", 0.2729, 0, 0.3611], ["Pd", "4i", 0.0968, 0, 0.4594], ["Pd", "4i", 0.181, 0, 0.9197], ["Pd", "4i", 0.3575, 0, 0.8016], ["Pd", "4i", 0.4543, 0, 0.2674], ["Cu", "2a", 0, 0, 0]], "relaxed_in": "r²SCAN", "starting_structure": "a calculated one from the Alexandria database"}, "ground_state": {"method": "r²SCAN", "program": "dft", "energy_above_hull_meV_per_atom": 20, "magnetic_order": "ferromagnetic"}, "notes_on_the_results": {"notes": ["The plasma frequency is 4.71 eV at 17° from [101], 4.30 along b and 4.29 at 26° from c, with a root mean square of 4.44.", "The resistivity times λ is 12.2 × 10⁻¹⁶ Ω m² at 16° from the normal to the bc plane, 12.6 along b and 14.4 at 16° from c, with a harmonic mean of 13.0.", "The mean plasma frequency is 3.77 eV for the majority spin and 2.33 eV for the minority spin, which add in squares. In these sums the two spins have 0.15 and 0.54 states per eV and atom, with root-mean-square velocities of 7.12 and 2.32 × 10⁵ m/s. With one relaxation time, the current's spin polarisation is 45%, in favour of the majority spin."]}, "run_times": {"this_property": ["r²SCAN single point with band energies, 44 runs (11 atoms, 640 k-points, spin-polarised): from 43 s (bands at 146 k-points) to 87 s (bands at 320 k-points) on 16 vCPUs (AMD EPYC), summing to 43 min.", "BoltzTraP2, band interpolation and Boltzmann transport, 4 runs (11 atoms, 18 bands): from 19 s (146 irreducible k-points) to 76 s (2,974 irreducible k-points) on 4 vCPUs (Intel Xeon), summing to 2.5 min.", "BoltzTraP2, band interpolation and Boltzmann transport (11 atoms, 18 bands, 8,854 irreducible k-points): 10 min on 32 vCPUs (AMD EPYC).", "Together these used 17 vCPU-hours."]}}